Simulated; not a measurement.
{"formula": "Ta2V3Ge", "space_group": "R-3m", "property": "electric field gradients and quadrupole couplings", "method": {"name": "r²SCAN", "program": "dft", "known_error": "In our tests on 74 crystals, 83 quadrupole couplings of various elements lay typically 10% from the measured ones, and within 25% four times in five, though small ones can be far off."}, "notes": ["The gradients are for atoms at rest. Vzz is the tensor's principal value of largest size. A coupling is the size of eQVzz/h, for the isotope's tabulated quadrupole moment Q (Stone, IAEA, INDC(NDS)-0833, 2021).", "Spin–orbit coupling is left out, which can move the gradients at and beside Ta. In our tests it moved some heavy elements' by next to nothing, and Bi's in Bi₂Se₃ by over half."], "caution": "Some of these results are doubtful; see the notes after them.", "structure": {"cell": {"a": 4.958, "c": 12.636}, "sites": [["Ta", "6c", 0, 0, 0.3747], ["V", "9d", 0.5, 0, 0.5], ["Ge", "3a", 0, 0, 0]], "relaxed_in": "r²SCAN", "starting_structure": "a calculated one from the Alexandria database"}, "values": {"sites": {"Ta": {"Vzz_1e21_V_per_m2": -10.4, "asymmetry": 0.0, "isotope": "181Ta", "quadrupole_coupling_size_MHz": 794, "highest_NQR_line_MHz": 170}, "V": {"Vzz_1e21_V_per_m2": 2.56, "asymmetry": 0.32, "Vzz_axis": "at 81° to its shortest bond (to V)", "isotope": "51V", "quadrupole_coupling_size_MHz": 3.22, "highest_NQR_line_MHz": 0.682}, "Ge": {"Vzz_1e21_V_per_m2": -10.5, "asymmetry": 0.0, "isotope": "73Ge", "quadrupole_coupling_size_MHz": 49.9, "highest_NQR_line_MHz": 8.31}}}, "ground_state": {"method": "r²SCAN", "program": "dft", "energy_above_hull_meV_per_atom": 31, "magnetic_order": "none"}, "notes_on_the_results": {"notes": ["By Löwdin's projections, V's d orbitals hold 4.03 electrons, and dxy + dx²−y² − (dxz + dyz)/2 − dz² is +0.24, with z along the axis of Vzz. These counts move charge from anions to cations, so they compare only between sites with like neighbours, and to about 0.03 electron. A positive imbalance makes Vzz more positive, but uneven p orbitals, which aren't counted, often outweigh it.", "At Ta and Ge, a coarser mesh of k-points may change the gradient by up to a quarter, or by 0.04 × 10²¹ V/m² where it is small.", "The remaining notes are on the crystal's structure and ground state.", "Another structure of this formula, one from the Materials Project in space group P6_3/mmc, lies 14 meV per atom below the crystal."]}, "run_times": {"this_property": ["r²SCAN single point with electric field gradients (6 atoms, 17×17×17 k-mesh): 24 s on 16 vCPUs (Intel Xeon).", "r²SCAN single point with electric field gradients (6 atoms, 13×13×13 k-mesh): 26 s on 4 vCPUs (Intel Xeon).", "r²SCAN single point (6 atoms, 1,024 k-points): 19 s on 4 vCPUs (Intel Xeon).", "Together these used 9.4 vCPU-minutes."]}}